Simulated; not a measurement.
{"formula": "NiCO3", "space_group": "R-3c", "property": "the elastic constants, and the bulk, shear and Young's moduli", "method": {"name": "small strains, starting from the crystal as relaxed in r²SCAN", "program": "our DFT code", "run_in": "r²SCAN", "as_run": ["Our DFT code strained the relaxed crystal, in r²SCAN."], "by_quantity": ["bulk modulus: r²SCAN, Hill's mean"], "in_general": "The cell is strained slightly along each independent direction, its atoms are relaxed, and the elastic constants are read from the stresses, in the ground state's own method and magnetic order. The moduli are Hill's means for a dense polycrystal at 0 K. They say how a perfect crystal gives at first, and nothing of when it yields or breaks. Our DFT code, VASP or ABINIT gives the forces and stresses, and our own scripts fit the constants to them. Outside our DFT code they also relax the atoms, and they correct VASP's stress for its cutoff."}, "notes": ["Our DFT code strained the relaxed crystal, in r²SCAN."], "structure": {"cell": {"a": 4.593, "c": 14.64}, "sites": [["Ni", "6b", 0, 0, 0], ["C", "6a", 0, 0, 0.25], ["O", "18e", 0.2796, 0, 0.25]], "relaxed_in": "r²SCAN", "starting_structure": "a measured one from the Crystallography Open Database"}, "values": {"bulk_modulus_in_GPa": 147, "shear_modulus_in_GPa": 78, "Young's_modulus_in_GPa": 200}, "notes_on_the_results": {"notes": ["Elastic constants in GPa (atoms relaxed under strains of about 1%, x along a and y in the plane of a and b): C₁₁ = 314, C₁₂ = 107, C₁₃ = 89.3, C₃₃ = 180, C₄₄ = 68.6, C₁₄ = 23.2.", "A polycrystal, by Hill's mean: bulk modulus 147 GPa, shear modulus 78.3 GPa, Young's modulus 200 GPa, Poisson's ratio 0.27."]}, "run_times": {"this_calculation": ["Our DFT code, r²SCAN relaxation in a fixed cell for the elastic constants, 5 runs (10 atoms, 200 k-points, spin-polarised): from 10 s (3 steps) to 56 s (5 steps) on 16 vCPUs (AMD EPYC), summing to 2.7 min."]}}